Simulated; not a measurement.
{"formula": "LaAlTeO6", "space_group": "P-31c", "property": "lattice thermal conductivity", "of": {"temperature_K": 300}, "method": {"name": "the phonons' Boltzmann equation with three-phonon, four-phonon and isotope scattering, and wave-like tunnelling between branches, on forces from r²SCAN", "program": "The DFT code, phono3py 4.13 and FourPhonon 1.3, with our own scripts for the force constants", "known_error": "In our test of r²SCAN near 300 K on 44 crystals that are bonded in three dimensions, it lay typically 13% above single crystals' measured values and 50% above polycrystals', and one in ten was off by a factor of 2."}, "notes": ["The crystal is taken as perfectly ordered, and any mixing of its elements on one kind of site, as in a solid solution, would usually lower the conductivity, and greatly if their masses differ widely.", "The conductivity is a mean over directions, for the perfect lattice as it is at 0 K, whether or not that survives to this temperature.", "The force constants were fitted to the forces in 78 randomly displaced supercells, with Born charges found by perturbation theory with r²SCAN.", "The strongest bonds set the cubic forces' share, which says little of a loosely held atom.", "The carriers' medians are weighted by the heat that each mode carries, and that of the free path needn't be the product of the other two. These medians follow whichever modes still carry the heat, so more scattering can raise them.", "Branches are counted from the lowest at each wavevector.", "The phonons' mesh has 405 wavevectors, and a listed mode's share of the heat is that of all its equivalent wavevectors together. The modes nearest Γ also stand for the longer waves that the mesh misses, so their shares, and those of the lowest frequencies, depend on the mesh.", "Tunnelling between branches is in the conductivity, and is left out of the shares of the heat and of the medians.", "Wavevectors q are in the reciprocal axes of the conventional cell.", "The values leave out spin–orbit coupling.", "The remaining notes are on the crystal's structure and ground state.", "The gap in r²SCAN is typically 20 to 30% too narrow, by our tests."], "caution": "Some of these results are doubtful; see the notes after them.", "structure": {"cell": {"a": 5.069, "c": 10.484}, "sites": [["La", "2b", 0, 0, 0], ["Al", "2c", "1/3", "2/3", 0.25], ["Te", "2d", "2/3", "1/3", 0.25], ["O", "12i", 0.0018, 0.3771, 0.1478]], "relaxed_in": "r²SCAN", "starting_structure": "a calculated one from the Alexandria database"}, "values": {"conductivity_W_per_m_K": 7.7, "conductivity_by_axis_W_per_m_K": {"a": 8.5, "b": 8.5, "c": 6.2}, "isotopically_pure_conductivity_W_per_m_K": 7.8, "conductivity_in_100_nm_grains_W_per_m_K": 5.4, "conductivity_by_axis_within_one_100_nm_grain_W_per_m_K": {"a": 6.0, "b": 6.0, "c": 4.3}, "frequency_below_which_heat_is_carried_in_100_nm_grains_cm-1": {"50%": 87, "90%": 270}, "percent_of_heat_by_the_lowest_three_branches_in_100_nm_grains": 47, "lattice_thermal_diffusivity_mm2_per_s": 3.3, "isochoric_heat_capacity_MJ_per_m3_K": 2.31, "heat_carriers": {"median_free_path_nm": 25, "median_speed_km_per_s": 2.9, "median_lifetime_ps": 9.4, "percent_of_heat_capacity_that_carries_half_the_heat": 1.6}, "frequency_below_which_heat_is_carried_cm-1": {"50%": 69, "90%": 206}, "percent_of_heat_by_frequency_cm-1": {"0 to 50": 22, "50 to 100": 47, "100 to 150": 14, "150 to 200": 6, "200 to 250": 3, "250 to 300": 2, "300 to 350": 2, "over 350": 4}, "percent_of_heat_by_branch": {"1": 17, "2": 18, "3": 24, "4": 5, "5": 7, "6": 4, "7 to 54": 24}, "modes_that_carry_the_most_heat": [{"branch": 3, "at": "q = (1/9, 0, 0)", "equivalent_wavevectors": 6, "frequency_cm-1": 59, "speed_km_per_s": 6.6, "lifetime_ps": 29, "percent_of_heat": 8.8}, {"branch": 3, "at": "q = (1/9, 0, 1/5)", "equivalent_wavevectors": 12, "frequency_cm-1": 68, "speed_km_per_s": 6.2, "lifetime_ps": 15, "percent_of_heat": 6.4}, {"branch": 2, "at": "q = (1/9, 0, 1/5)", "equivalent_wavevectors": 12, "frequency_cm-1": 37, "speed_km_per_s": 3.7, "lifetime_ps": 37, "percent_of_heat": 5.7}, {"branch": 1, "at": "q = (1/9, 0, 1/5)", "equivalent_wavevectors": 12, "frequency_cm-1": 35, "speed_km_per_s": 3.9, "lifetime_ps": 26, "percent_of_heat": 4.5}, {"branch": 3, "at": "q = (0, 0, 1/5)", "equivalent_wavevectors": 2, "frequency_cm-1": 38, "speed_km_per_s": 5.8, "lifetime_ps": 56, "percent_of_heat": 3.4}, {"branch": 2, "at": "q = (1/9, 0, 0)", "equivalent_wavevectors": 6, "frequency_cm-1": 36, "speed_km_per_s": 4.2, "lifetime_ps": 21, "percent_of_heat": 2.5}, {"branch": 5, "at": "q = (1/9, 0, 2/5)", "equivalent_wavevectors": 12, "frequency_cm-1": 87, "speed_km_per_s": 4.8, "lifetime_ps": 8.2, "percent_of_heat": 1.7}, {"branch": 1, "at": "q = (1/9, 0, 2/5)", "equivalent_wavevectors": 12, "frequency_cm-1": 43, "speed_km_per_s": 2.9, "lifetime_ps": 15, "percent_of_heat": 1.1}], "heat_capacity_weighted_anharmonic_linewidth_percent_of_frequency": 1.1, "cubic_forces_at_classical_thermal_displacements_percent_of_harmonic": 12, "four_phonon_percent_of_heat_carrying_phonons_scattering": 4, "tunnelling_percent_of_conductivity": 5}, "ground_state": {"method": "r²SCAN", "program": "dft", "energy_above_hull_meV_per_atom": 0, "magnetic_order": "none"}, "notes_on_the_results": {"notes": ["The conductivity would be 4% higher without four-phonon scattering, and 1% higher in the relaxation-time approximation.", "Our own correction for the longest sound waves, which phono3py's mesh samples poorly, gives 12% of the conductivity.", "The grains' walls are taken to scatter every phonon. The conductivity in grains includes 0.39 W/(m K) of tunnelling, which was calculated again with the walls' scattering added to the modes' widths. The values by axis within one grain include tunnelling.", "Tunnelling isn't calculated again for the mean values without four-phonon scattering and with one isotope of each element, but is held at 0.39 W/(m K).", "By the fitted force constants, the lowest optical mode at Γ is 87 cm⁻¹, moving the atoms mostly perpendicular to c, with 51% of its kinetic energy on Te, 39% on O and 10% on Al; and the lowest mode of the waves that double the cell, at M, is 37 cm⁻¹, moving the atoms mostly perpendicular to c, with 61% of its kinetic energy on La, 19% on Te and 18% on O. Under 40 cm⁻¹ the fit can be off by tens of cm⁻¹, and can hide a weak instability. A mode can be low because its atoms are heavy, so these shares needn't show which atom is held most loosely.", "A separate calculation of its harmonic spectrum, by frozen waves, found no imaginary mode at its own wavevectors."]}, "run_times": {"this_property": ["Drawing of randomly displaced supercells: 2 s on 4 vCPUs (AMD EPYC).", "r²SCAN single point, 76 runs: from 7 s (54 atoms, 2×2×2 k-mesh) to 27 s (90 atoms, 2×2×2 k-mesh) on 16 vCPUs (AMD EPYC), summing to 19 min.", "r²SCAN single point, 6 runs (54 atoms, 6 k-points): 18 to 29 s each on 4 vCPUs (AMD EPYC), summing to 2.4 min.", "r²SCAN DFPT permittivity and Born charges with their ground state (18 atoms, 48 k-points, further k-points of its own for the field's response): 14 s on 16 vCPUs (AMD EPYC).", "phono3py and FourPhonon, phonon Boltzmann transport with three-phonon scattering and randomly sampled four-phonon processes, after a fit of force constants to given forces (18 atoms, 405 three-phonon q-points): 4.7 min on 16 vCPUs (AMD EPYC).", "Together these used 6.4 vCPU-hours."]}}